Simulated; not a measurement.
{"material": "amorphous SiO₂/largely crystalline HfO₂ with an oxide layer of 75% Pr and 25% Sr", "family": "dipole layers between amorphous silica and largely crystalline hafnia", "design": {"dopant": "Sr", "codopant": "Pr", "share": 75}, "added_cations_1e14_per_cm2": {"Pr": 5.44, "Sr": 1.81}, "method": "Learned potentials made this structure. NEP89 quenched the two films, and PET-MAD relaxed them, and then, with every mass set to 25 u, melted the middle of the stack at 5000 K, held it at 3200 K for 4.5 ps, cooled it to 1400 K in 9 ps and then to 100 K, and relaxed it. r²SCAN in our DFT code at 500 eV (PAW, Γ point, dipole correction) then relaxed it for up to 12 steps, towards 0.12 eV/Å. Atoms tagged 0 stayed where the potentials put them, and those tagged 2 moved as one body. The undoped stacks' and crystalline oxides' values were calculated beforehand in our DFT code, with the same PAW files. A threshold shift is the vacuum step of a blank, which is the same stack with a layer of HfO₂, less this stack's. The learned potential is poor for open 4f shells, so it melted La in place of Pr, and only the DFT relaxation tells the two apart. There Pr is trivalent, with its 4f electrons held in the core, so their levels are left out of the gap.", "check_against_measurements": "This method missed its check: for six elements, differences between mean shifts were 0.32 V off, where 0.25 was allowed and predicting no change gives 0.44. That supports a large change's direction, and not its size. The other quantities are unchecked. No measured shift was compared for Pr. Measured with Sr alone, in other stacks: the most negative of five caps of unknown dose (Kirsch et al., Applied Physics Letters, 2008), whose shifts were 0.25 to 0.6 V in size (Sivasubramani et al., VLSI Symposium 2007).", "limits": "There is no silicon channel, gate metal or fixed charge, and the layer was put at the interface by hand. The potentials have no explicit long-range electrostatics. PET-MAD's energies favour large dipoles more than r²SCAN's do, so it probably exaggerates differences between layers. The slab's free faces can set its gap. The melt's height is fixed by an assumed volume for each oxide, which the added thickness mostly repeats.", "note": "This is one small glass. Its step scatters from glass to glass by 0.6 to 1.2 V, depending on the layer, so only the mean of many is a prediction. A state's shares are as our DFT code divides it among the atoms, and another division would give other shares.", "caution": "Some of these results are doubtful; see the notes after them.", "zero_of_the_shifts": "The blank only adds HfO₂ to HfO₂, which should shift nothing, yet its vacuum step lies 0.26 ± 0.05 V from that of the stack with no layer, for an unknown cause. So the zero of these shifts is unsure by about that much, and those from the blank were mostly more negative than the measured ones.", "threshold_shift_of_all_cells_V": {"mean": -0.801, "standard_error": 0.067, "cells": 128, "mean_from_the_stack_with_no_layer": -0.536}, "r2SCAN": {"vacuum_step_hafnia_less_silica_eV": -0.803, "slab_gap_eV": 4.355, "highest_filled_state_shares": {"Si": 0.0, "O": 0.96, "Hf": 0.04, "Pr": 0.0, "Sr": 0.0}, "lowest_empty_state_shares": {"Si": 0.0, "O": 0.41, "Hf": 0.55, "Pr": 0.03, "Sr": 0.01}, "threshold_shift_V": -0.048, "largest_force_left_eV_per_angstrom": 0.951, "dopants": {"Pr": {"effective_coordination_number": 6.15, "oxygen_bond_angstrom": 2.466, "share_of_its_oxygens_on_Si": 0.53, "share_of_its_oxygens_on_Hf": 0.57}, "Sr": {"effective_coordination_number": 4.65, "oxygen_bond_angstrom": 2.484, "share_of_its_oxygens_on_Si": 0.45, "share_of_its_oxygens_on_Hf": 0.64}}, "Si_O_Si_bridges": 41, "oxygens_on_one_Si": 14, "O_O_bonds": 0}, "structure_from_the_learned_potentials": {"cell_angstrom": [10.5, 10.5, 29.0], "elements": "Si O Si O O O O O O Si O O O O Si Si O Si O Si O O O O Si O Si Si O O Si O O Si Si Si O O O Si O Si O O O Si Si Si Si O O O O O O O O O O O Si Si O O Si O O Si O O O O O O O Hf Hf O O Hf O O O Hf O O Hf O Hf O O Hf O Hf O O Hf Hf O O Hf O O Hf O O O O Hf Hf Hf O O O O O Hf O Hf O O O O O O O O Hf Hf O O O Hf Hf Hf O O O O O O Hf Hf O O O Pr Pr Pr O O O O O Pr O Pr Sr O Pr O Sr O", "tags": "0001010000110101000111100111100111110110010100100001100100011101111000111121211111212121212121111122121121212222111221222221121112212212122212221111111111111111111", "positions_angstrom": [[9.522, 5.212, 6.289], [1.116, 10.161, 7.5], [8.882, 2.516, 6.282], [2.969, 1.614, 11.82], [2.77, 6.05, 5.457], [10.34, 2.643, 11.868], [8.828, 3.955, 5.505], [6.67, 3.954, 8.855], [2.35, 8.626, 5.575], [1.227, 9.735, 5.91], [9.363, 6.522, 10.031], [0.903, 2.96, 14.229], [7.623, 1.512, 6.015], [9.025, 4.233, 13.593], [9.323, 7.994, 6.229], [3.328, 4.525, 9.06], [2.025, 3.406, 5.194], [4.542, 7.228, 8.74], [2.175, 1.933, 7.245], [3.264, 0.276, 10.979], [8.663, 1.164, 10.4], [0.53, 1.658, 9.371], [2.846, 0.42, 9.415], [5.944, 7.46, 7.921], [6.15, 8.318, 6.541], [4.806, 10.395, 11.386], [5.52, 4.621, 16.197], [9.994, 7.786, 9.358], [2.527, 9.486, 11.685], [8.635, 5.38, 7.657], [1.447, 2.0, 5.788], [6.914, 9.734, 10.328], [6.06, 2.302, 10.851], [5.604, 6.803, 13.112], [9.962, 2.874, 13.496], [9.857, 2.29, 10.324], [1.71, 0.561, 5.067], [4.242, 3.187, 9.379], [4.558, 8.348, 9.887], [3.375, 7.465, 6.025], [9.518, 6.581, 5.447], [5.577, 9.04, 10.912], [7.717, 8.217, 6.121], [4.394, 5.753, 9.33], [3.365, 7.484, 7.65], [2.111, 4.739, 6.17], [7.411, 4.538, 13.898], [8.258, 4.146, 8.632], [6.875, 0.624, 7.181], [3.033, 4.495, 7.466], [9.944, 7.774, 7.735], [4.574, 5.79, 12.427], [7.06, 6.0, 13.281], [5.924, 9.937, 6.634], [8.842, 2.826, 7.88], [9.371, 9.201, 9.848], [4.935, 7.755, 5.57], [0.576, 4.932, 6.669], [10.242, 9.147, 5.541], [0.155, 9.944, 12.21], [8.257, 10.274, 9.621], [5.785, 2.662, 9.32], [5.98, 1.523, 8.174], [5.967, 8.06, 12.099], [1.058, 8.754, 11.552], [9.193, 3.786, 9.989], [6.491, 3.357, 13.31], [1.67, 0.915, 8.397], [10.326, 1.927, 5.91], [8.086, 10.448, 8.027], [2.229, 4.539, 10.2], [0.998, 8.07, 10.065], [6.142, 0.513, 14.797], [4.579, 3.168, 19.739], [1.425, 4.503, 23.929], [9.968, 8.786, 13.881], [8.43, 5.948, 22.398], [9.859, 3.927, 19.081], [8.461, 1.429, 20.067], [3.199, 1.639, 19.65], [3.391, 1.268, 17.758], [1.403, 0.67, 20.238], [6.673, 2.113, 21.923], [10.078, 5.882, 19.561], [1.418, 2.06, 23.866], [7.093, 4.68, 15.527], [3.174, 3.356, 23.505], [8.31, 6.09, 20.351], [6.675, 3.362, 23.509], [8.159, 9.435, 13.624], [4.928, 9.754, 23.925], [3.236, 4.8, 19.7], [10.172, 7.355, 21.908], [5.296, 9.557, 18.732], [2.938, 5.261, 17.846], [1.513, 5.878, 20.308], [10.384, 2.027, 19.643], [5.017, 1.162, 16.334], [6.678, 10.082, 22.112], [8.431, 9.76, 23.923], [6.535, 2.213, 19.638], [3.178, 4.826, 22.113], [8.462, 9.915, 16.791], [6.667, 6.143, 19.1], [10.174, 10.082, 22.101], [6.191, 0.961, 18.134], [3.173, 2.105, 21.917], [9.18, 1.574, 14.013], [4.928, 0.697, 22.403], [10.178, 8.609, 23.491], [1.426, 0.694, 22.39], [10.166, 2.109, 21.911], [0.341, 10.119, 15.077], [8.611, 6.039, 17.821], [3.422, 1.72, 15.11], [8.426, 2.067, 23.875], [4.928, 5.945, 22.402], [3.644, 8.537, 18.743], [3.179, 8.608, 23.495], [6.688, 7.361, 21.916], [3.181, 7.354, 21.913], [3.18, 10.078, 22.105], [4.922, 4.506, 23.933], [0.081, 1.53, 17.73], [0.703, 7.577, 12.637], [1.427, 7.312, 23.861], [4.923, 0.558, 20.271], [10.435, 6.695, 16.539], [9.48, 0.856, 16.185], [8.437, 7.317, 23.874], [6.677, 4.833, 22.119], [1.597, 7.241, 15.723], [8.426, 0.701, 22.397], [1.427, 5.94, 22.394], [8.704, 4.033, 17.345], [4.921, 2.063, 23.879], [7.168, 3.92, 18.796], [4.933, 7.313, 23.872], [8.427, 4.511, 23.93], [10.176, 4.827, 22.109], [4.951, 5.851, 20.184], [6.683, 8.61, 23.501], [10.173, 3.357, 23.501], [1.429, 9.754, 23.916], [0.294, 7.35, 18.421], [0.014, 4.689, 16.512], [7.021, 8.692, 15.605], [7.115, 0.952, 12.874], [3.672, 7.254, 16.509], [6.577, 8.087, 18.749], [9.209, 7.441, 15.18], [5.697, 5.827, 17.298], [8.282, 2.404, 16.4], [5.206, 7.481, 14.521], [4.403, 3.635, 12.049], [1.895, 3.18, 19.476], [2.373, 3.484, 16.426], [1.758, 8.549, 20.04], [5.027, 9.548, 16.732], [1.886, 0.798, 13.756], [4.178, 4.945, 15.347], [0.314, 5.4, 11.39], [5.271, 3.134, 16.735]]}, "structure_after_r2SCAN": {"cell_angstrom": [10.5, 10.5, 29.0], "elements": "Si O Si O O O O O O Si O O O O Si Si O Si O Si O O O O Si O Si Si O O Si O O Si Si Si O O O Si O Si O O O Si Si Si Si O O O O O O O O O O O Si Si O O Si O O Si O O O O O O O Hf Hf O O Hf O O O Hf O O Hf O Hf O O Hf O Hf O O Hf Hf O O Hf O O Hf O O O O Hf Hf Hf O O O O O Hf O Hf O O O O O O O O Hf Hf O O O Hf Hf Hf O O O O O O Hf Hf O O O Pr Pr Pr O O O O O Pr O Pr Sr O Pr O Sr O", "tags": "0001010000110101000111100111100111110110010100100001100100011101111000111121211111212121212121111122121121212222111221222221121112212212122212221111111111111111111", "positions_angstrom": [[9.522, 5.212, 6.289], [1.116, 10.161, 7.5], [8.882, 2.516, 6.282], [2.919, 1.663, 11.706], [2.77, 6.05, 5.457], [10.36, 2.659, 11.792], [8.828, 3.955, 5.505], [6.67, 3.954, 8.855], [2.35, 8.626, 5.575], [1.227, 9.735, 5.91], [9.331, 6.538, 10.061], [0.701, 3.201, 14.096], [7.623, 1.512, 6.015], [8.749, 4.264, 13.407], [9.323, 7.994, 6.229], [3.346, 4.516, 9.053], [2.025, 3.406, 5.194], [4.542, 7.228, 8.74], [2.175, 1.933, 7.245], [3.254, 0.3, 10.944], [8.653, 1.173, 10.384], [0.528, 1.645, 9.36], [2.862, 0.394, 9.371], [5.944, 7.46, 7.921], [6.15, 8.318, 6.541], [4.778, 10.394, 11.353], [5.086, 4.308, 15.824], [9.98, 7.774, 9.354], [2.424, 9.577, 11.665], [8.635, 5.38, 7.657], [1.447, 2.0, 5.788], [6.94, 9.739, 10.406], [6.001, 2.271, 10.849], [5.257, 6.725, 12.919], [9.785, 3.01, 13.372], [9.841, 2.303, 10.262], [1.71, 0.561, 5.067], [4.232, 3.173, 9.345], [4.566, 8.351, 9.879], [3.375, 7.465, 6.025], [9.518, 6.581, 5.447], [5.561, 9.039, 10.917], [7.717, 8.217, 6.121], [4.408, 5.744, 9.277], [3.365, 7.484, 7.65], [2.111, 4.739, 6.17], [7.136, 4.441, 13.766], [8.258, 4.146, 8.632], [6.875, 0.624, 7.181], [3.033, 4.495, 7.466], [9.944, 7.774, 7.735], [4.238, 5.897, 12.026], [6.65, 5.842, 13.146], [5.924, 9.937, 6.634], [8.842, 2.826, 7.88], [9.383, 9.208, 9.807], [4.935, 7.755, 5.57], [0.576, 4.932, 6.669], [10.242, 9.147, 5.541], [-0.017, 9.679, 12.174], [8.259, 10.271, 9.62], [5.768, 2.667, 9.328], [5.98, 1.523, 8.174], [5.899, 8.082, 12.145], [1.068, 8.632, 11.542], [9.193, 3.8, 9.971], [6.321, 3.182, 13.21], [1.67, 0.915, 8.397], [10.326, 1.927, 5.91], [8.086, 10.448, 8.027], [2.234, 4.498, 10.173], [1.001, 8.013, 10.03], [5.751, 0.267, 14.473], [4.061, 2.826, 19.397], [0.879, 4.116, 23.55], [10.029, 8.491, 13.978], [7.884, 5.56, 22.02], [9.308, 3.56, 18.836], [7.93, 1.061, 19.66], [2.677, 1.297, 19.327], [2.903, 0.882, 17.454], [0.859, 0.335, 19.859], [6.127, 1.725, 21.544], [9.53, 5.522, 19.27], [0.872, 1.672, 23.488], [6.788, 4.441, 15.387], [2.628, 2.968, 23.127], [7.738, 5.715, 19.996], [6.129, 2.975, 23.131], [8.276, 9.611, 13.844], [4.382, 9.366, 23.547], [2.73, 4.497, 19.247], [9.626, 6.968, 21.529], [4.747, 9.231, 18.305], [2.467, 4.915, 17.36], [1.01, 5.494, 19.923], [9.808, 1.656, 19.286], [4.506, 0.861, 15.946], [6.132, 9.695, 21.734], [7.885, 9.372, 23.545], [5.978, 1.876, 19.264], [2.632, 4.439, 21.735], [8.196, 9.577, 16.656], [6.14, 5.848, 18.725], [9.629, 9.694, 21.723], [5.668, 0.633, 17.768], [2.627, 1.718, 21.539], [9.158, 1.595, 13.772], [4.382, 0.309, 22.025], [9.632, 8.221, 23.113], [0.88, 0.306, 22.012], [9.621, 1.722, 21.533], [0.271, 10.044, 14.963], [8.104, 5.685, 17.52], [2.902, 1.414, 14.85], [7.88, 1.68, 23.496], [4.382, 5.557, 22.024], [3.126, 8.117, 18.244], [2.634, 8.22, 23.117], [6.142, 6.973, 21.538], [2.636, 6.966, 21.534], [2.634, 9.691, 21.726], [4.376, 4.118, 23.555], [-0.338, 1.396, 17.313], [0.858, 7.436, 12.618], [0.882, 6.924, 23.482], [4.366, 0.174, 19.896], [9.836, 6.338, 16.302], [9.088, 0.504, 15.836], [7.892, 6.929, 23.495], [6.131, 4.445, 21.741], [0.865, 7.235, 15.42], [7.88, 0.313, 22.018], [0.881, 5.552, 22.016], [8.171, 3.634, 17.032], [4.375, 1.675, 23.501], [6.631, 3.57, 18.433], [4.387, 6.925, 23.493], [7.881, 4.123, 23.552], [9.631, 4.439, 21.731], [4.422, 5.518, 19.801], [6.137, 8.222, 23.123], [9.628, 2.969, 23.123], [0.883, 9.366, 23.538], [-0.25, 7.007, 18.146], [-0.51, 4.346, 16.271], [6.691, 8.594, 15.232], [7.024, 0.926, 12.744], [3.194, 6.962, 16.089], [6.041, 7.781, 18.376], [8.739, 7.173, 14.892], [5.106, 5.509, 16.946], [7.806, 2.019, 16.036], [4.772, 7.32, 14.332], [4.211, 3.637, 12.197], [1.441, 2.864, 18.967], [1.667, 2.911, 16.375], [1.275, 8.186, 19.611], [4.547, 9.248, 16.326], [1.271, 0.951, 13.307], [4.026, 4.622, 14.65], [0.396, 5.383, 11.321], [4.795, 2.837, 16.381]]}, "notes_on_the_results": {"known_limit": "Where our DFT code holds a lanthanide's 4f shell in the core, it uses pslibrary's PAW files with an added f projector. That projector was set by agreement with VASP, so a repeat in VASP isn't wholly independent. "}, "run_times": ["melt and quench of 2 cells with the learned potential PET-MAD, 64 runs (163 atoms): 2,326 to 5,967 s each on 4 vCPUs (AMD EPYC, Intel Xeon).", "r²SCAN relaxation in our DFT code, 128 runs (163 atoms): 181 to 1,067 s each on 16 vCPUs (AMD EPYC, Intel Xeon).", "HSE06 single point in our DFT code, 4 runs (163 atoms): 485 to 1,467 s each on 16 vCPUs (AMD EPYC, Intel Xeon)."]}